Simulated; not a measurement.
{"formula": "ScZrPt2Sn2", "space_group": "R3m", "property": "Mössbauer parameters", "of": {"nucleus": "119Sn"}, "method": {"name": "r²SCAN", "program": "dft", "known_error": "In our tests its isomer shifts missed 27 measured ones by 0.12 mm/s on average, and its splittings were typically a quarter off, and too large for tin(II)."}, "notes": ["The parameters are for atoms at rest. Velocities are for the γ ray of 23.87 keV. The splitting has the sign of eQVzz, for the excited level's tabulated quadrupole moment Q of −132 mb (Stone, IAEA, INDC(NDS)-0833, 2021). A site's number counts its element's sites in the structure's order.", "The isomer shift is against CaSnO₃ or SnO₂, from the density at the nucleus by a straight line that is fitted to the measured shifts of 27 sites. How well it ranks similar crystals hasn't been tested.", "Spin–orbit coupling is left out, which can move the gradients at and beside Pt and Sn. In our tests it moved some heavy elements' by next to nothing, and Bi's in Bi₂Se₃ by over half."], "values": {"sites": {"Sn1": {"isomer_shift_mm_per_s": 1.57, "quadrupole_splitting_mm_per_s": 0.06, "Vzz_1e21_V_per_m2": -0.68, "asymmetry": 0, "Vzz_axis": "along c (towards a neighbouring Pt)"}, "Sn2": {"isomer_shift_mm_per_s": 1.53, "quadrupole_splitting_mm_per_s": 0.05, "Vzz_1e21_V_per_m2": -0.56, "asymmetry": 0, "Vzz_axis": "along c (towards a neighbouring Pt)"}}, "mean_isomer_shift_mm_per_s": 1.55}, "structure": {"cell": {"a": 4.506, "c": 22.175}, "sites": [["Sc", "3a", 0, 0, 0], ["Zr", "3a", 0, 0, 0.4973], ["Pt", "3a", 0, 0, 0.1248], ["Pt", "3a", 0, 0, 0.6222], ["Sn", "3a", 0, 0, 0.2492], ["Sn", "3a", 0, 0, 0.7474]], "relaxed_in": "r²SCAN", "starting_structure": "a guess, made by putting other elements into another crystal's structure, and relaxing or resizing it with learned potentials"}, "ground_state": {"method": "r²SCAN", "program": "dft", "energy_above_hull_meV_per_atom": 9, "magnetic_order": "none"}, "notes_on_the_results": {"notes": ["By Löwdin's projections, Sn1's valence shell holds 1.44 s and 3.12 p electrons, of which the p orbital along the axis of Vzz holds 1.05 electrons, and the two across it 1.04 each on average; Sn2's valence shell holds 1.43 s and 3.22 p electrons, of which the p orbital along the axis of Vzz holds 1.08 electrons, and the two across it 1.07 each on average. These counts move charge from anions to cations, so they compare only between sites with like neighbours, and to about 0.03 electron. In our tests an imbalance of under 0.2 electron followed the gradient poorly. In a few test crystals an s electron was worth about +3.6 mm/s of shift, and a p electron −0.4."]}, "run_times": {"this_property": ["r²SCAN single point with electric field gradients (6 atoms, 2,916 k-points): 17 s on 16 vCPUs (AMD EPYC).", "r²SCAN single point with electric field gradients (6 atoms, 1,372 k-points): 30 s on 4 vCPUs (AMD EPYC).", "r²SCAN single point (6 atoms, 864 k-points): 31 s on 4 vCPUs (AMD EPYC).", "Together these used 8.6 vCPU-minutes."]}}